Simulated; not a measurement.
{"formula": "LiLuCl4", "space_group": "P2/c", "property": "orbital make-up of the electronic states", "method": {"name": "r²SCAN+rVV10, with Löwdin's projections of the states", "program": "our DFT code", "known_error": "In our tests on 61 crystals, our DFT code and VASP agreed within 0.05 eV on a centre and 1 point on a share nine times in ten, but another choice of orbitals often changes a share by 10 to 60% of itself, and typically moves a centre by 0.1 eV, or by 0.3 for an early metal's d and 0.7 for a metal's p."}, "notes": ["Our DFT code projects the states on free atoms' orbitals, made orthogonal by Löwdin's method, and our own script averages over energy, so counts and shares are approximate.", "A shell's centre is the mean energy of the middle 80% of its filled states, over all its element's atoms, and its marks are the means around their 10% and 90% points. Its count includes its share of the bonds, so a formally empty shell has one too.", "Energies are from the valence-band top, and states are counted down to −12 eV, or −17 for Lu 5d and Cl 3p. A shell may have gaps between its marks, so its centre is a mean and needn't be a level. Weight in a distant band can pull a mark far out, and the centre too.", "The shares of the highest filled and the lowest empty state are means over any states that are degenerate with them. Those within 0.3 eV can differ, since a flatter band nearby can outweigh that state.", "The rest of the states lies in shells that aren't named, such as most elements' outer s, or in no orbital, as between the atoms. Most metals' empty p shells aren't projected on, so their neighbours' counts and shares take in part of that weight.", "The d shell of Lu is wide enough to take in part of the neighbours' states, so its weight in the filled states can be too high.", "r²SCAN puts Lu's filled 4f levels too high, so their centre is too shallow.", "These states are calculated without spin–orbit coupling, which would split Lu 4f.", "The remaining notes are on the crystal's structure and ground state.", "The gap of a halide in r²SCAN+rVV10 is typically 25 to 35% too narrow, by our tests."], "caution": "The crystal's structure or ground state is in some doubt; see the notes after the results.", "values": {"filled_shells": {"Lu 5d": {"electrons_per_atom": 1.7, "centre_eV": null, "lower_mark_eV": null, "upper_mark_eV": -1.0}, "Lu 4f": {"electrons_per_atom": 14.0, "centre_eV": -2.83, "lower_mark_eV": -3.0, "upper_mark_eV": -2.6}, "Cl 3p": {"electrons_per_atom": 5.5, "centre_eV": -1.51, "lower_mark_eV": -2.9, "upper_mark_eV": -0.4}}, "shares_within_0.3_eV_of_the_valence_band_top_percent": {"Cl 3p": 97, "Lu 5d": 2, "Lu 4f": 1, "the rest": 1}, "shares_within_0.3_eV_of_the_conduction_band_bottom_percent": {"Lu 5d": 77, "Cl 3p": 11, "the rest": 11}, "shares_of_the_highest_filled_state_percent": {"Cl 3p": 97, "Lu 5d": 1, "Lu 4f": 1}, "shares_of_the_lowest_empty_state_percent": {"Lu 5d": 78, "Cl 3p": 9, "the rest": 12}}, "structure": {"cell": {"a": 5.931, "b": 7.297, "c": 6.428, "beta": 91.3}, "sites": [["Li", "2e", 0, 0.1175, 0.25], ["Lu", "2f", 0.5, 0.658, 0.25], ["Cl", "4g", 0.2373, 0.1163, 0.5759], ["Cl", "4g", 0.2595, 0.387, 0.0783]], "relaxed_in": "r²SCAN+rVV10", "starting_structure": "a calculated one, made by putting other elements into a structure from the Materials Project or the Crystallography Open Database and relaxing it with the learned potential PET-OMat"}, "ground_state": {"method": "r²SCAN+rVV10", "program": "our DFT code", "energy_above_hull_meV_per_atom": 5, "magnetic_order": "none"}, "notes_on_the_results": {"notes": ["Part of Lu 5d lies far down, among the s bands, which pull its lower mark down to −13.8 eV, and can pull its centre too, which comes out at −4.09 eV, so neither is given as a value.", "The remaining notes are on the crystal's structure and ground state.", "The crystal's relaxation moved far from the starting structure."]}, "run_times": {"this_property": ["Our DFT code, r²SCAN+rVV10 single point with density of states (12 atoms, 80 k-points, 720-point k-mesh for the density of states): 30 s on 16 vCPUs (Intel Xeon)."]}}